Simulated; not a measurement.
{"formula": "Th6Si2PTe3", "space_group": "C2/m", "property": "optical response and colour of a metal", "method": {"name": "r²SCAN+rVV10", "program": "dft", "known_error": "In our tests on 21 metals, its reflectance near 633 nm missed the measured one by 4 percentage points in the median, but by 19 to 28 in copper, TiN and AuAl₂, and in an earlier test by 38 in VN."}, "notes": ["The spectrum is that of independent particles, without local fields or spin–orbit coupling. The free electrons' damping isn't calculated, but taken as 0.1 eV. The transitions between bands are smeared by 0.1 eV, and their lifetimes, which would smooth peaks and dips, are left out.", "A reflectance is a flat surface's at normal incidence, and the colour is that of its mirror reflection in daylight. They and ε are means over polarisations. The film is free-standing and has that mean ε, and the sunlight is AM1.5G. The sphere is far smaller than the wavelength, and a value for a range is a mean over photon energy. The dip is the lowest clear local minimum from 390 to 750 nm, and its place is only rough.", "The lowest plasmon is taken as the first energy at which ε₁ rises through zero with an ε₂ under 2, or under 5 if that zero is sharp. The strongest peak of energy loss can lie far higher. Over 8 eV ε₁ often grazes zero, so the plasmon can be many eV wide, and another zero could have counted. Its energy hasn't been tested against measurement."], "structure": {"cell": {"a": 19.228, "b": 4.281, "c": 8.851, "beta": 106.42}, "sites": [["Th", "4i", 0.1559, 0, 0.1025], ["Th", "4i", 0.1761, 0, 0.5612], ["Th", "4i", 0.4924, 0, 0.7772], ["Si", "4i", 0.3347, 0, 0.6689], ["P", "2a", 0, 0, 0], ["Te", "2c", 0, 0, 0.5], ["Te", "4i", 0.3322, 0, 0.1672]], "relaxed_in": "r²SCAN+rVV10", "starting_structure": "a calculated one from the Alexandria database"}, "values": {"unscreened_plasma_energy_of_free_electrons_eV": 3.07, "least_unscreened_plasma_energy_over_polarisations_eV": 1.83, "polarisation_of_plasmon_and_onset": "in the direction in which the crystal conducts best", "lowest_plasmon_eV": 15.35, "interband_onset_eV": null, "reflectance_percent": {"450 nm": 33, "550 nm": 29, "633 nm": 27, "650 nm": 27}, "permittivity_at_633_nm": {"ε1": 3.3, "ε2": 6.0}, "dip_in_reflectance": {"wavelength_nm": 630, "reflectance_percent": 27}, "interband_ε2": {"0.5 eV": 42, "0.75 eV": 16, "1 eV": 12, "1.25 eV": 20, "1.5 eV": 12, "2 eV": 6.0, "3 eV": 9.5, "5 eV": 12}, "colour_CIELAB": {"L*": 61, "a*": 0, "b*": -5, "C*": 5}, "sunlight_absorbed_by_an_opaque_piece_percent": 54, "daylight_through_a_10_nm_film_percent": 51, "width_of_hyperbolic_range_eV": 0.53, "absorption_of_a_small_sphere_in_water_um2_per_um3": {"400 to 700 nm": 13, "700 to 1350 nm": 12}, "mean_interband_ε2_from_800_to_2500_nm": 18}, "ground_state": {"method": "r²SCAN+rVV10", "program": "dft", "energy_above_hull_meV_per_atom": 1, "magnetic_order": "none"}, "notes_on_the_results": {"notes": ["The free electrons' plasma energy is 3.07 eV (3.6 at 49° from a, 3.5 along b and 1.8 at 33° from c). The plasmon is given for light polarised in the direction in which the crystal conducts best. That polarisation's ε₁ first rises through zero at 1.70 eV, but with an ε₂ of 4.7 that is too damped to count as a plasmon. With such a loss a zero counts only if its width is under a fifth of its energy, and this one's width is 0.52 eV. The lowest zero that is sharp, or has little loss, is the plasmon at 15.35 eV.", "Up to 8 eV, the mean ε₂ of the transitions between bands has local peaks of 21 at 1.3 eV and 12 at 5.0 eV. For light polarised in the direction in which the crystal conducts best, the ε₂ of the transitions between bands is already over 1 at 0.3 eV, the lowest energy that is looked at, so no onset is given. A clear window, in which it stays under 1 just above the plasmon, is looked for only where the plasmon lies under 5 eV.", "At 633 nm, by axis, ε is 2.7 + 8.1i at 37° from c, 3.6 + 4.9i at 53° from a and 3.7 + 5.1i along b. Depending on the polarisation, the reflectance runs from 23 to 34%, a contrast of 10 points by the unrounded values.", "Between 0.5 and 5 eV, a small sphere of it in water absorbs with its most prominent peak at 1.60 eV, where its cross-section for each volume is 24 μm² per μm³ and ε is −2.0 + 5.1i for the polarisation that absorbs most. By 5 eV that cross-section has risen further, to 40. The sphere's plasmon needs ε₁ near −3.5 and a small ε₂.", "From 0.61 eV to 1.14 eV the crystal is hyperbolic: ε₁ is negative for one polarisation and positive for another, and in both larger in size than ε₂. The loss matters least at 0.84 eV, where ε is −29 + 16i along b and 24 + 8.9i at 33° from c. Its lower end is set by the positive ε₁, and just beyond it ε is 11 + 11i at 33° from c. Its upper end is set by the positive ε₁, and just beyond it ε is 32 + 33i at 34° from c."]}, "run_times": {"this_property": ["r²SCAN+rVV10 single point with independent-particle optics (12 atoms, 200 k-points, 100-point k-mesh for the optics, 236 bands, k·p interpolation between the k-points): 2.5 min on 16 vCPUs (Intel Xeon)."]}}